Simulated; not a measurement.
{"material": "I4/mmm WSi₂(001) on Im-3m Cr(100)", "family": "joints between two conductors", "design": {"substrate": "Cr", "film": "WSi2", "fit": 1}, "method": "One abrupt interface between two stoichiometric slabs in vacuum, at 0 K, with the film strained to the substrate. Indices are on the axes of each space group's standard setting. Each crystal was relaxed beforehand in r²SCAN+rVV10 in VASP. The learned potential PET-MAD ranked its faces and endings, and with D3 chose the arrangement, and but for magnetic metals and some other magnets set the film's thinning and inner displacements and each slab's far face, which DFT holds as they are. r²SCAN+rVV10 in our DFT code (PAW, 480 eV, dipole correction) relaxed up to 6 Å on each side of the interface, and the same atoms of each slab alone, for up to three pairs of endings. The values are those of the pair with the highest work of separation less the cost of its two cuts, which is the potential's less what the bare slabs gain in DFT.", "check_against_measurements": {"summary": "The works were compared with published values for 30 pairs. The 6 pairs of solid elements, whose values rest on estimated surface energies, were 0.27 J/m² off (root mean square), but the 24 of a metal on a carbide, nitride or boride, mostly measured as liquid drops and then raised by 28% (the median by which the solid metals' calculated surface energies exceed their liquids' measured surface tensions), were 1.3 J/m² too high on average, and their differences hardly beat predicting none (1.15 against 1.26 J/m²). The work functions of 41 faces, nearly all of elements, were 0.31 eV off, and 0.11 eV too low on average. Works between other compounds, and the distance, are unchecked. About a fifth of the library was added after this comparison: most of its magnets, ordered alloys and semimetals, every crystal of over 24 atoms, and those with Pr, Nd or a noble gas.", "properties": {"work of separation": {"bar": "missed, with an error in a change of 1.18 J/m², against a bar of 0.45 and 1.44 for predicting no change", "least_change_taken_as_resolved": "1.45 J/m²"}, "contact potential": {"bar": "missed, with an error in a change of 0.41 eV, against a bar of 0.30 and 0.82 for predicting no change", "least_change_taken_as_resolved": "0.45 eV"}}}, "warnings": ["r²SCAN makes chromium's moments several times too large, and its real order is a spin-density wave, so these values needn't be real chromium's.", "Chromium's calculated lattice constant is 2.3% over the measured one, so the strains aren't real chromium's.", "Nothing tests how far the two crystals would react in time, or whether this interface could be grown. Other faces, endings or oxygen contents can give very different values."], "substrate": {"formula": "Cr", "space_group": "Im-3m", "lattice_lengths_A": [2.951, 2.951, 2.951], "face": "(100)", "cells_in_the_ending": 1, "outer_planes_before_relaxing": "Cr, Cr at 1.5 Å, Cr at 3.0 Å", "space_group_note": "The group is that without the spins. The cell was relaxed in a magnetic order of lower symmetry.", "bare_work_function_eV": 3.81}, "film": {"formula": "WSi2", "space_group": "I4/mmm", "lattice_lengths_A": [3.204, 3.204, 7.795], "face": "(001)", "cells_in_the_ending": 1, "outer_planes_before_relaxing": "Si, W at 1.3 Å, Si at 2.6 Å", "on_the_relaxed_bare_face": "each element's outermost atom lies at a depth of 0.0 Å for Si and 1.2 Å for W", "note": "The lattice lengths are the unstrained crystal's, and the bare levels the strained film's.", "bare_work_function_eV": 4.59}, "fit": "4 cells of WSi₂(001) on 5 of Cr(100), with [010] along [012], in 43.5 Å² and 76 atoms; the film is strained by +3.0% and +3.0% in the plane and −0.9% along its normal", "values": {"work_of_separation_J_per_m2": 3.85, "shortest_distance_across_A": 2.32, "contact_potential_eV": 0.78}, "standard_errors": {}, "definitions": {"work_of_separation_J_per_m2": "The energy to part the interface into two relaxed slabs, with the film still strained.", "shortest_distance_across_A": "The shortest distance between an atom of the substrate and one of the film.", "contact_potential_eV": "The film's work function less the substrate's, on the bare faces that join."}, "search": ["the learned potential PET-MAD, with D3's dispersion, relaxed 32 placings, and has a work of separation of 4.91 J/m² for this one", "Cr ends, before relaxing and in one cell of its face, in Cr, Cr at 1.5 Å, Cr at 3.0 Å", "WSi₂ ends, before relaxing and in one cell of its face, in Si, W at 1.3 Å, Si at 2.6 Å", "the potential has no spin, and was given V in place of Cr", "in the search, magnetic Cr kept its bulk's structure throughout"], "other_endings": [], "bonding": "shortest distance across 2.32 Å (Si–Cr, the film's atom first); contacts within 1.17 times their covalent radii and 0.7 Å of both atoms' shortest: Si–Cr 45.9 per nm² at 2.32–2.74 Å, W–Cr 2.3 per nm² at 3.04 Å", "magnetism": ["bulk Cr is antiferromagnetic, with 2.7 µB on Cr, which came lowest from 3 collinear starts in VASP's r²SCAN before it was relaxed, by 293 meV for each magnetic atom; longer and non-collinear orders weren't tried, and the real crystal's may differ", "in our DFT code's spheres, which differ from VASP's, its magnetic atoms nearest the interface have 1.5 to 1.9 µB on Cr, against 3.3 µB on Cr at the bare face; inside the slab they have 2.5 µB on Cr", "Cr's cells are counted as magnetic ones, and its slab's moments needn't cancel", "with spins started as in the bulk, the joined cell has −6.7 µB, and its parts 0.0"], "moments_of_the_structures_atoms_bohr_magnetons": [-3.28, 2.65, -2.46, 2.51, -2.46, 2.45, -2.22, 1.48, -3.28, 2.65, -2.46, 2.51, -2.46, 2.44, -2.22, 1.93, -3.28, 2.65, -2.46, 2.51, -2.46, 2.44, -2.22, 1.93, -3.29, 2.65, -2.47, 2.51, -2.5, 2.45, -2.33, 1.92, -3.28, 2.65, -2.46, 2.51, -2.46, 2.44, -2.22, 1.92, -0.0, 0.0, -0.0, -0.0, -0.01, -0.0, -0.01, 0.02, -0.05, -0.0, -0.0, -0.0, 0.0, -0.01, -0.0, -0.01, -0.07, -0.05, -0.0, -0.0, -0.0, 0.0, -0.01, -0.0, -0.01, -0.07, -0.05, -0.0, 0.0, -0.0, -0.0, -0.01, 0.0, -0.01, -0.22, -0.05], "structure": {"cell_A": [[2.951, 5.902, 0.0], [-5.902, 2.951, 0.0], [0.0, 0.0, 35.84]], "symbols": "Cr Cr Cr Cr Cr Cr Cr Cr Cr Cr Cr Cr Cr Cr Cr Cr Cr Cr Cr Cr Cr Cr Cr Cr Cr Cr Cr Cr Cr Cr Cr Cr Cr Cr Cr Cr Cr Cr Cr Cr Si W Si Si W Si Si W Si Si W Si Si W Si Si W Si Si W Si Si W Si Si W Si Si W Si Si W Si Si W Si", "substrate_atoms": 40, "positions_from_the_learned_potential_A": [[-1.48, 4.43, 6.9], [-2.95, 2.95, 8.38], [-1.48, 4.43, 9.85], [-2.95, 2.95, 11.33], [-1.48, 4.43, 12.8], [-2.95, 2.95, 14.28], [-1.48, 4.43, 15.75], [-2.95, 2.95, 17.23], [-1.48, 7.38, 6.9], [-2.95, 5.9, 8.38], [-1.48, 7.38, 9.85], [-2.95, 5.9, 11.33], [-1.48, 7.38, 12.8], [-2.95, 5.9, 14.28], [-1.48, 7.38, 15.75], [-2.95, 5.9, 17.23], [-4.43, 4.43, 6.9], [0.0, 0.0, 8.38], [-4.43, 4.43, 9.85], [0.0, 0.0, 11.33], [-4.43, 4.43, 12.8], [0.0, 0.0, 14.28], [-4.43, 4.43, 15.75], [0.0, 0.0, 17.23], [1.48, 4.43, 6.9], [-0.0, 2.95, 8.38], [1.48, 4.43, 9.85], [-0.0, 2.95, 11.33], [1.48, 4.43, 12.8], [-0.0, 2.95, 14.28], [1.48, 4.43, 15.75], [-0.0, 2.95, 17.23], [-1.48, 1.48, 6.9], [-0.0, 5.9, 8.38], [-1.48, 1.48, 9.85], [-0.0, 5.9, 11.33], [-1.48, 1.48, 12.8], [-0.0, 5.9, 14.28], [-1.48, 1.48, 15.75], [-0.0, 5.9, 17.23], [-0.75, 3.7, 28.94], [-2.97, 2.96, 27.74], [-0.75, 3.7, 26.48], [-2.96, 2.96, 25.19], [-0.75, 3.7, 23.92], [-2.96, 2.96, 22.65], [-0.69, 3.7, 21.27], [-2.96, 2.96, 20.15], [-1.4, 4.27, 18.51], [0.72, 6.65, 28.94], [-1.49, 5.91, 27.74], [0.72, 6.65, 26.48], [-1.49, 5.91, 25.19], [0.72, 6.65, 23.92], [-1.49, 5.91, 22.68], [0.73, 6.59, 21.26], [-1.49, 5.91, 20.22], [-1.63, 1.41, 18.5], [-3.7, 5.17, 28.94], [-0.02, 1.48, 27.74], [-3.7, 5.17, 26.48], [-0.01, 1.49, 25.19], [-3.7, 5.18, 23.92], [-0.01, 1.49, 22.68], [-3.7, 5.24, 21.26], [-0.01, 1.49, 20.22], [-4.28, 4.49, 18.5], [-2.23, 8.12, 28.94], [1.46, 4.43, 27.74], [-2.23, 8.12, 26.48], [1.46, 4.44, 25.19], [-2.23, 8.13, 23.92], [1.46, 4.44, 22.58], [-2.29, 8.12, 21.26], [1.45, 4.44, 19.89], [-1.53, 7.52, 18.49]], "relaxed_positions_A": [[-1.48, 4.43, 6.9], [-2.95, 2.95, 8.38], [-1.48, 4.43, 9.85], [-2.95, 2.95, 11.33], [-1.48, 4.43, 12.81], [-2.95, 2.95, 14.25], [-1.47, 4.42, 15.76], [-2.95, 2.95, 17.07], [-1.48, 7.38, 6.9], [-2.95, 5.9, 8.38], [-1.48, 7.38, 9.85], [-2.95, 5.9, 11.33], [-1.48, 7.38, 12.81], [-2.95, 5.91, 14.3], [-1.48, 7.38, 15.75], [-2.88, 6.0, 17.24], [-4.43, 4.43, 6.9], [0.0, 0.0, 8.38], [-4.43, 4.43, 9.85], [0.0, 0.0, 11.33], [-4.43, 4.43, 12.81], [-0.01, -0.0, 14.3], [-4.42, 4.43, 15.75], [-0.1, 0.08, 17.24], [1.48, 4.43, 6.9], [0.0, 2.95, 8.38], [1.48, 4.43, 9.85], [0.0, 2.95, 11.33], [1.47, 4.43, 12.81], [0.0, 2.95, 14.3], [1.47, 4.43, 15.79], [0.1, 2.87, 17.24], [-1.48, 1.48, 6.9], [0.0, 5.9, 8.38], [-1.48, 1.48, 9.85], [0.0, 5.9, 11.33], [-1.48, 1.47, 12.81], [-0.0, 5.9, 14.3], [-1.48, 1.47, 15.75], [-0.08, 5.8, 17.24], [-0.74, 3.69, 28.88], [-2.96, 2.95, 27.68], [-0.75, 3.69, 26.42], [-2.96, 2.96, 25.13], [-0.75, 3.7, 23.87], [-2.96, 2.96, 22.6], [-0.7, 3.68, 21.2], [-2.96, 2.96, 20.11], [-1.39, 4.14, 18.48], [0.73, 6.64, 28.88], [-1.49, 5.9, 27.68], [0.73, 6.64, 26.42], [-1.48, 5.91, 25.13], [0.73, 6.65, 23.87], [-1.48, 5.91, 22.6], [0.71, 6.6, 21.2], [-1.48, 5.91, 20.09], [-1.76, 1.4, 18.48], [-3.7, 5.17, 28.88], [-0.01, 1.48, 27.68], [-3.7, 5.17, 26.42], [-0.01, 1.48, 25.13], [-3.7, 5.17, 23.87], [-0.01, 1.48, 22.6], [-3.68, 5.22, 21.2], [-0.01, 1.48, 20.09], [-4.15, 4.51, 18.47], [-2.22, 8.12, 28.88], [1.47, 4.43, 27.68], [-2.22, 8.12, 26.42], [1.47, 4.43, 25.13], [-2.22, 8.12, 23.87], [1.47, 4.43, 22.53], [-2.27, 8.14, 21.2], [1.46, 4.43, 19.78], [-1.55, 7.66, 18.47]], "largest_force_eV_per_A": 0.053}, "run_times": ["structure search with the learned potential PET-MAD and D3 (76 atoms): 125 s on 16 vCPUs (AMD EPYC).", "r²SCAN+rVV10 relaxation of a slab in our DFT code, 3 runs (36 to 76 atoms): 51 to 625 s each on 16 vCPUs (AMD EPYC, Intel Xeon).", "r²SCAN+rVV10 single point of a slab in our DFT code (76 atoms): 277 s on 60 vCPUs (Intel Xeon).", "r²SCAN+rVV10 single point of a slab in our DFT code, 2 runs (36 to 40 atoms): 23 to 46 s each on 16 vCPUs (AMD EPYC)."]}